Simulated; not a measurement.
{"formula": "C30H18F4", "space_group": "P-1", "property": "Bader charges", "method": {"name": "r²SCAN+rVV10, with Bader's analysis of the density", "program": "our DFT code", "known_error": "In our tests on over 100 crystals, our DFT code's and VASP's mean charges of an element differed by 0.01 e in the median, and by about 0.3 e at most, in perchlorates, where our DFT code's match a calculation with all the electrons."}, "notes": ["Sites are numbered by element in the order of the structure's list, and are given only where an element's atoms differ by 0.05 e or more.", "A Bader charge is not an oxidation state: in a salt it's usually smaller, and in an alloy it also counts how the atoms share the space.", "Our own script averages the atoms' charges, and gives any maximum of the density on a bond between two like atoms of a non-metal or metalloid to those atoms."], "caution": "The crystal's structure or ground state is in some doubt; see the notes after the results.", "values": {"mean_charges_e": {"C": 0.06, "H": 0.06, "F": -0.7}, "charges_of_unlike_sites_e": {"C1": 0.0, "C2": -0.04, "C3": 0.0, "C4": -0.01, "C5": -0.04, "C6": -0.03, "C7": 0.02, "C8": -0.04, "C9": 0.47, "C10": -0.03, "C11": -0.02, "C12": 0.02, "C13": 0.04, "C14": 0.47, "C15": 0.02, "H1": 0.06, "H2": 0.03, "H3": 0.08, "H4": 0.02, "H5": 0.13, "H6": 0.07, "H7": 0.06, "H8": 0.06, "H9": 0.04}, "mean_basin_volumes_Å3": {"C": 10.2, "H": 6.4, "F": 15.9}}, "structure": {"cell": {"a": 3.8, "b": 9.592, "c": 13.741, "alpha": 79.03, "beta": 87.42, "gamma": 86.07}, "sites": [["C", "2i", -0.0007, 0.1502, 0.4837], ["C", "2i", 0.0126, 0.301, 0.4652], ["C", "2i", 0.1475, 0.9236, 0.4263], ["C", "2i", 0.1515, 0.0739, 0.4098], ["C", "2i", 0.1624, 0.3732, 0.3797], ["C", "2i", 0.2292, 0.8749, 0.2553], ["C", "2i", 0.2898, 0.861, 0.0801], ["C", "2i", 0.294, 0.8422, 0.3526], ["C", "2i", 0.3169, 0.3923, 0.8828], ["C", "2i", 0.3201, 0.1533, 0.3245], ["C", "2i", 0.3231, 0.2981, 0.309], ["C", "2i", 0.3687, 0.7996, 0.1781], ["C", "2i", 0.3921, 0.3351, 0.9807], ["C", "2i", 0.4081, 0.7926, 0.0041], ["C", "2i", 0.4294, 0.3302, 0.8035], ["H", "2i", 0.0523, 0.9669, 0.229], ["H", "2i", 0.0995, 0.6402, 0.4798], ["H", "2i", 0.133, 0.9606, 0.0649], ["H", "2i", 0.1653, 0.4883, 0.367], ["H", "2i", 0.2973, 0.3865, 0.0411], ["H", "2i", 0.3575, 0.3823, 0.7295], ["H", "2i", 0.4565, 0.0973, 0.2714], ["H", "2i", 0.4581, 0.3543, 0.2438], ["H", "2i", 0.4627, 0.748, 0.3804], ["F", "2i", 0.122, 0.5171, 0.8649], ["F", "2i", 0.3232, 0.8518, 0.9102]], "relaxed_in": "r²SCAN+rVV10", "starting_structure": "a measured one from the Crystallography Open Database"}, "ground_state": {"method": "r²SCAN+rVV10", "program": "our DFT code", "energy_above_hull_meV_per_atom": 221, "magnetic_order": "none"}, "notes_on_the_results": {"notes": ["The remaining notes are on the crystal's structure and ground state.", "Its volume ends 7% smaller than in the measured structure from which it began. The calculation leaves out thermal and zero-point expansion.", "In our tests on crystals of molecules, so narrow a gap in r²SCAN+rVV10 was typically 25 to 40% narrower than HSE06's, which may itself be too narrow."]}, "run_times": {"this_property": ["Our DFT code, r²SCAN+rVV10 single point with Bader charges (52 atoms, 96 k-points): 31 s on 16 vCPUs (AMD EPYC)."]}}